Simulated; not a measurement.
{"formula": "RbTiO(AsO4)", "space_group": "Pna2_1", "property": "relaxed structure and ground state", "method": {"name": "HSEsol", "program": "dft", "in_general": "The crystal is relaxed with density functional theory in a plane-wave PAW code, using HSEsol, a hybrid of PBEsol with a quarter of exact exchange at short range, with spin. DFT starts from a learned potential's guess (PET-MAD or PET-OMat) where that lies near the starting structure, and from the starting structure too where the guess goes far. A few collinear magnetic orders are tried wherever a moment survives, and the relaxation keeps the starting symmetry unless such an order lowers it. All this is at 0 K, for perfectly ordered crystals, without zero-point energy, spin–orbit coupling, a Hubbard U or long-range dispersion forces. Here r²SCAN relaxes each crystal first and searches its magnetic orders. HSEsol then relaxes it again on a coarser k-mesh, and its energy is corrected to the usual mesh by the change that r²SCAN shows between the two. In HSE06, where we tested it, that leaves an error of about 2 meV per atom in an insulator, and up to 20 in a metal. Where both functionals give a crystal no moments and a gap of over 0.15 eV, and r²SCAN shows that the coarser mesh displaces its structure, that is corrected in the same way.", "caveats": ["HSEsol keeps HSE06's screening length, which HSE06's authors chose partly by its agreement with 13 solids' measured band gaps, and this crystal may have been among them."]}, "structure": {"cell": {"a": 13.157, "b": 6.63, "c": 10.678}, "sites": [["Rb", "4a", 0.1098, 0.1927, 0], ["Rb", "4a", 0.1197, 0.7813, 0.2493], ["Ti", "4a", 0.128, 0.5047, 0.5666], ["Ti", "4a", 0.2472, 0.765, 0.8175], ["As", "4a", 0.0006, 0.3318, 0.3119], ["As", "4a", 0.1799, 0.0068, 0.5593], ["O", "4a", 0.0104, 0.5359, 0.6786], ["O", "4a", 0.0135, 0.4935, 0.429], ["O", "4a", 0.1005, 0.8198, 0.8338], ["O", "4a", 0.105, 0.1888, 0.2912], ["O", "4a", 0.1078, 0.2074, 0.5911], ["O", "4a", 0.1093, 0.805, 0.5239], ["O", "4a", 0.2176, 0.5632, 0.6815], ["O", "4a", 0.218, 0.4493, 0.4323], ["O", "4a", 0.2416, 0.5435, 0.9366], ["O", "4a", 0.2428, 0.4619, 0.181]], "relaxed_in": "HSEsol", "starting_structure": "a measured one from the Crystallography Open Database", "before_relaxation": {"space_group": "Pna2_1", "cell": {"a": 13.26, "b": 6.677, "c": 10.766}, "sites": [["Rb", "4a", 0.1092, 0.1936, 0], ["Rb", "4a", 0.1171, 0.7824, 0.2474], ["Ti", "4a", 0.126, 0.5053, 0.5757], ["Ti", "4a", 0.2487, 0.7699, 0.8263], ["As", "4a", 0.0003, 0.3284, 0.3188], ["As", "4a", 0.1797, 0.005, 0.5642], ["O", "4a", 0.0106, 0.539, 0.686], ["O", "4a", 0.0122, 0.489, 0.4349], ["O", "4a", 0.1, 0.8235, 0.8382], ["O", "4a", 0.1052, 0.1877, 0.2965], ["O", "4a", 0.107, 0.2036, 0.5959], ["O", "4a", 0.1102, 0.8031, 0.5286], ["O", "4a", 0.2176, 0.5566, 0.6853], ["O", "4a", 0.2187, 0.4524, 0.4357], ["O", "4a", 0.2412, 0.5448, 0.9424], ["O", "4a", 0.2429, 0.459, 0.1844]]}}, "values": {"volume_Å3_per_atom": 14.55, "density_g_per_cm3": 4.11, "formation_energy_eV_per_atom": -2.309, "band_gap_eV": 4.97, "least_direct_gap_eV": 4.97, "magnetic_order": "none"}, "measured": ["Measured at 295 K: a = 13.260 Å, b = 6.677 Å and c = 10.766 Å (Nordborg et al., Acta Crystallographica C, 2000; COD 2010745). The relaxed volume is 2.3% smaller. In the measured cell, the relaxed fractional coordinates put every atom within 0.08 Å of its measured place."], "notes_on_the_results": {"notes": ["Relaxed RbTiO(AsO₄): space group Pna2_1, 64 atoms in the primitive cell, 14.55 Å³ per atom, 4.11 g/cm³", "Neighbours: Rb1 and Rb2 have 9 O at 2.75 to 3.44 Å [more O from 3.78 Å]. Ti1 and Ti2 have 6 O at 1.74 to 2.11 Å [TiO₆ octahedron, uneven bonds, angles 78 to 102°]. As1 and As2 have 4 O at 1.66 to 1.69 Å [AsO₄ tetrahedron, angles 105 to 113°]. O1, O2, O6 and O9 have 1 As at 1.66 to 1.69 Å, 1 Ti at 1.94 to 2.11 Å (As–O–Ti 126 to 131°) and 2 Rb at 2.75 to 3.22 Å. O3 has 1 As at 1.68 Å, 1 Ti at 1.97 Å (As–O–Ti 131°) and 1 Rb at 3.05 Å. O4 and O10 have 1 As at 1.68 Å, 1 Ti at 1.96 to 2.03 Å (As–O–Ti 129 to 131°) and 2 Rb (1 at 2.75 to 2.76 and 1 at 3.11 to 3.16 Å). O5 has 1 As at 1.67 Å, 1 Ti at 2.01 Å (As–O–Ti 133°) and 1 Rb at 3.44 Å. O7 has 2 Ti at 1.74 and 2.01 Å (142° apart) and 2 Rb at 2.93 and 3.11 Å. O8 has 2 Ti at 1.79 and 1.90 Å (144° apart) and 2 Rb at 2.87 and 3.21 Å. The shortest Rb–As distance is 3.43 Å, Ti–Ti 3.51 Å, Rb–Ti 3.73 Å and Rb–Rb 3.81 Å.", "Formation energy: −2.309 eV per atom, from bcc Rb (space group Im-3m), ω-Ti (space group P6/mmm, ferrimagnetic in the lowest state that our search found in HSEsol, unlike the real metal; HSEsol puts this form 27 meV per atom lower than hcp Ti), black As (space group Cmce; HSEsol puts this form 19 meV per atom lower than grey As) and O₂ molecules.", "Magnetism: no moments.", "r²SCAN had relaxed the crystal to 14.95 Å³ per atom.", "Band gap (HSEsol): 4.97 eV, direct, at Γ. On this structure r²SCAN's gap is 3.76 eV, and direct."]}, "run_times": {"this_calculation": ["The learned potential PET-MAD, first guess at the structure, which DFT may not use (64 atoms): 22 s on 4 vCPUs (AMD EPYC).", "r²SCAN single point, 3 runs (64 atoms): from 49 s (54 k-points) to 92 s (12 k-points, spin-polarised) on 16 vCPUs, summing to 3.7 min.", "r²SCAN single point (64 atoms, 4 k-points): 31 s on 4 vCPUs (Intel Xeon).", "r²SCAN relaxation (64 atoms, 12 k-points, 6 steps): 89 s on 16 vCPUs (Intel Xeon).", "HSEsol relaxation (64 atoms, 4 k-points, 7 steps): 12 min on 32 vCPUs (AMD EPYC).", "r²SCAN single point with band energies, 2 runs (64 atoms, 12 k-points): 50 s (bands at 20 k-points) and 90 s (bands at 39 k-points) on 16 vCPUs (Intel Xeon).", "HSEsol single point with band energies (64 atoms, 8 k-points, bands at 1 k-point): 7.8 min on 32 vCPUs (Intel Xeon).", "Together these used 13 vCPU-hours."]}}